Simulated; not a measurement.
{"formula": "La3ScAl8", "space_group": "R3m", "property": "orbital make-up of the electronic states", "method": {"name": "r²SCAN, with Löwdin's projections of the states", "program": "our DFT code", "known_error": "In our tests on 61 crystals, our DFT code and VASP agreed within 0.05 eV on a centre and 1 point on a share nine times in ten, but another choice of orbitals often changes a share by 10 to 60% of itself, and typically moves a centre by 0.1 eV, or by 0.3 for an early metal's d and 0.7 for a metal's p."}, "notes": ["Our DFT code projects the states on free atoms' orbitals, made orthogonal by Löwdin's method, and our own script averages over energy, so counts and shares are approximate.", "A shell's centre is the mean energy of the middle 80% of its filled states, over all its element's atoms, and its marks are the means around their 10% and 90% points. Its count includes its share of the bonds, so a formally empty shell has one too.", "Energies are from the Fermi level, and states are counted down to −12 eV, or −17 for La 5d, Sc 3d and Al 3p. A shell may have gaps between its marks, so its centre is a mean and needn't be a level. Weight in a distant band can pull a mark far out, and the centre too.", "Densities of states are of both spins, and are converged to about 5%, except beside narrow peaks and in dips. Those at the Fermi level are averaged over about 0.1 eV, so beside a steep edge they take in its tail.", "The rest of the states lies in shells that aren't named, such as most elements' outer s, or in no orbital, as between the atoms. Most metals' empty p shells aren't projected on, so their neighbours' counts and shares take in part of that weight.", "The d shells of La and Sc are wide enough to take in part of the neighbours' states, so their weight in the filled states and at the Fermi level can be too high.", "The f shell of La is empty in the free atom, so its count is mixed in from other states, and its weight in the filled states and at the Fermi level depends much on the projection."], "structure": {"cell": {"a": 5.652, "c": 27.808}, "sites": [["La", "3a", 0, 0, 0], ["La", "3a", 0, 0, 0.125], ["La", "3a", 0, 0, 0.4996], ["Sc", "3a", 0, 0, 0.6246], ["Al", "3a", 0, 0, 0.3117], ["Al", "3a", 0, 0, 0.813], ["Al", "9b", 0.1659, 0.8341, 0.898], ["Al", "9b", 0.1678, 0.8322, 0.393]], "relaxed_in": "r²SCAN", "starting_structure": "a calculated one from the Materials Project"}, "values": {"filled_shells": {"La 5d": {"electrons_per_atom": 2.5, "centre_eV": -2.1, "lower_mark_eV": -5.5, "upper_mark_eV": -0.3}, "La 4f": {"electrons_per_atom": 0.2, "centre_eV": -1.36, "lower_mark_eV": -3.8, "upper_mark_eV": -0.2}, "Sc 3d": {"electrons_per_atom": 1.8, "centre_eV": -1.34, "lower_mark_eV": -4.4, "upper_mark_eV": -0.1}, "Al 3p": {"electrons_per_atom": 2.1, "centre_eV": -2.95, "lower_mark_eV": -7.1, "upper_mark_eV": -0.6}}, "states_at_the_fermi_level_per_eV_per_atom": 0.7, "mean_states_per_eV_per_atom_in_ranges_from_the_fermi_level": {"−1.5 to 0 eV": 0.51, "−0.3 to 0 eV": 0.62, "0 to 0.3 eV": 0.45, "0 to 1.5 eV": 0.67}, "shares_at_the_fermi_level_percent": {"Al 3p": 40, "La 5d": 33, "Sc 3d": 14, "La 4f": 4, "the rest": 9}, "states_at_the_fermi_level_per_eV_per_atom_of_its_element": {"La 5d": 0.92, "La 4f": 0.11, "Sc 3d": 1.2, "Al 3p": 0.42}}, "ground_state": {"method": "r²SCAN", "program": "our DFT code", "energy_above_hull_meV_per_atom": 37, "magnetic_order": "none"}, "notes_on_the_results": {"notes": ["Within 1.5 eV of the Fermi level the density of states, per eV and atom and averaged over about 0.1 eV, is highest (0.98) at +1.40 eV. Within 1.5 eV of the Fermi level it is lowest (0.32) at +0.25 eV."]}, "run_times": {"this_property": ["Our DFT code, r²SCAN single point with density of states (12 atoms, 8×8×8 k-mesh, 14×14×14 k-mesh for the density of states): 50 s on 16 vCPUs (AMD EPYC)."]}}